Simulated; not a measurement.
{"series": "CoHCl* + H* → CoCl* + H2*, on the clean faces of conductors", "what_changes": "the face", "about": "These values are gathered from the members' own records, and the series may have further members that aren't given here. A pair of members is compared in the methods that have both. The methods disagree on it if two put it in opposite orders, each by more than any stated margin, and it's otherwise too close to tell if one is within that margin. Signs are counted likewise. A percentage is null where the mean size is within the margin. Agreement between methods doesn't show that they're right.", "quantities": [{"quantity": "the reaction's energy, in eV", "methods_and_checks": ["Plane-wave PAW DFT. rev-vdW-DF2 made the structures and vibrations, from starts that learned potentials proposed, and r²SCAN+rVV10, optB88-vdW and RPBE are single points on those structures. optB88-vdW is close kin to rev-vdW-DF2, so their agreement shows little, and RPBE has no dispersion, so it binds large fragments too weakly. A star marks what is adsorbed. Each fragment is alone in its cell on a clean face, where a film that grows is crowded and rough. Energies are electronic, with no zero-point energy unless they say so. Against 9 binding energies of H, O and small molecules on Ru, Rh and Ir, derived from measurements, the mean absolute error was 0.33 eV (29% of the mean size) in rev-vdW-DF2, 0.49 (43%) in r²SCAN+rVV10, 0.33 (29%) in optB88-vdW and 0.29 (25%) in RPBE. In rev-vdW-DF2, all of them were too strong. RPBE's error is mostly that of NH₃ and two alkanes, which it binds too weakly or not at all. In rev-vdW-DF2, 7 differences between them of over 0.2 eV (0.61 on average) were 25% off, and 100% had the right sign. So rev-vdW-DF2 missed our pass mark (0.2 eV and 25%, with differences under 50% off and 85% right in sign). Trends between faces are barely tested. No measured case had a halogen, a precursor or a large ligand, or was on Mo or a compound. In all 26 whole reactions that were checked against tabulated enthalpies (of metal halides, carbonyls and RuO₄), all four methods put the way from the gaseous precursor to the film too far uphill, by a mean 1.6 to 1.9 eV a molecule (47% to 57% of the mean size). Their spread doesn't show this error, and how it's shared among the steps is unknown."], "members": [{"member": "Co(0001)", "rev-vdW-DF2": 0.76, "r²SCAN+rVV10": 0.67, "optB88-vdW": 0.74, "RPBE": 0.43}, {"member": "CoAl(110)", "note": "CoHCl* has a moment, but r²SCAN+rVV10 would make the whole slab a magnet. So that method ran without spin, and its energy includes rev-vdW-DF2's change with spin, of -0.54 eV. CoHCl* had the program's warning on its electronic state: unconfirmed state. CoCl* has a moment, but r²SCAN+rVV10 would make the whole slab a magnet. So that method ran without spin, and its energy includes rev-vdW-DF2's change with spin, of -0.49 eV. CoCl* had the program's warning on its electronic state: lower energy magnetic state.", "rev-vdW-DF2": 1.11, "r²SCAN+rVV10": 1.3, "optB88-vdW": 0.99, "RPBE": 0.86}], "agreement": {"margin": 0.05, "all methods but RPBE": {"on_each_member's_sign": {"agree": 2, "disagree": 0}, "on_each_pair's_order": {"agree": 1, "disagree": 0}}, "all methods": {"on_each_member's_sign": {"agree": 2, "disagree": 0}, "on_each_pair's_order": {"agree": 1, "disagree": 0}}, "r²SCAN+rVV10 against rev-vdW-DF2": {"on_each_member's_sign": {"agree": 2, "disagree": 0}, "on_each_pair's_order": {"agree": 1, "disagree": 0}, "mean_difference": 0.05, "mean_absolute_difference_as_percent_of_the_mean_size": 15.0, "mean_absolute_difference_in_changes_between_members_as_percent_of_their_mean_size": 80.0}, "optB88-vdW against rev-vdW-DF2": {"on_each_member's_sign": {"agree": 2, "disagree": 0}, "on_each_pair's_order": {"agree": 1, "disagree": 0}, "mean_difference": -0.07, "mean_absolute_difference_as_percent_of_the_mean_size": 7.5, "mean_absolute_difference_in_changes_between_members_as_percent_of_their_mean_size": 28.6}, "RPBE against rev-vdW-DF2": {"on_each_member's_sign": {"agree": 2, "disagree": 0}, "on_each_pair's_order": {"agree": 1, "disagree": 0}, "mean_difference": -0.29, "mean_absolute_difference_as_percent_of_the_mean_size": 31.0, "mean_absolute_difference_in_changes_between_members_as_percent_of_their_mean_size": 22.9}}}, {"quantity": "the barrier, as the rise from the reactants to the highest of them, the top and the products, in eV", "methods_and_checks": ["Plane-wave PAW DFT. rev-vdW-DF2 made the structures and vibrations, from starts that learned potentials proposed, and r²SCAN+rVV10, optB88-vdW and RPBE are single points on those structures. optB88-vdW is close kin to rev-vdW-DF2, so their agreement shows little, and RPBE has no dispersion, so it binds large fragments too weakly. A star marks what is adsorbed. Each fragment is alone in its cell on a clean face, where a film that grows is crowded and rough. Energies are electronic, with no zero-point energy unless they say so. Against 15 barriers of small molecules on Ru, Rh, Ir and NiAl, derived from measurements (three are those of functionals that match molecular beams, one of them RPBE), the mean absolute error was 0.41 eV (46% of the mean size) in rev-vdW-DF2, 0.50 (55%) in r²SCAN+rVV10, 0.35 (39%) in optB88-vdW and 0.16 (18%) in RPBE. On average rev-vdW-DF2 put the 7 from the gas 0.56 eV (77%) too low, the 5 splittings on the surface 0.29 eV (31%) too low and the 3 recombinations 0.28 eV (22%) too high. In rev-vdW-DF2, 29 differences between them of over 0.2 eV (0.87 on average) were 58% off, and 86% had the right sign. So rev-vdW-DF2 missed our pass mark (0.2 eV and 25%, with differences under 50% off and 85% right in sign). RPBE met it. Trends between faces are barely tested. No measured case had a halogen, a precursor or a large ligand, or was on Mo or a silicide. In all 26 whole reactions that were checked against tabulated enthalpies (of metal halides, carbonyls and RuO₄), all four methods put the way from the gaseous precursor to the film too far uphill, by a mean 1.6 to 1.9 eV a molecule (47% to 57% of the mean size). Their spread doesn't show this error, and how it's shared among the steps is unknown."], "members": [{"member": "Co(0001)", "note": "On the lowest proposed path DFT couldn't converge this step's saddle, so the barrier is only an estimate, which may be too high or too low.", "r²SCAN+rVV10": 1.02, "optB88-vdW": 0.96, "RPBE": 0.6}, {"member": "CoAl(110)", "note": "On the lowest proposed path DFT couldn't converge this step's saddle, so the barrier is only an estimate, which may be too high or too low. CoHCl* has a moment, but r²SCAN+rVV10 would make the whole slab a magnet. So that method ran without spin, and its energy includes rev-vdW-DF2's change with spin, of -0.54 eV. CoHCl* had the program's warning on its electronic state: unconfirmed state. CoCl* has a moment, but r²SCAN+rVV10 would make the whole slab a magnet. So that method ran without spin, and its energy includes rev-vdW-DF2's change with spin, of -0.49 eV. CoCl* had the program's warning on its electronic state: lower energy magnetic state. The top has a moment, but r²SCAN+rVV10 would make the whole slab a magnet. So that method ran without spin, and its energy includes rev-vdW-DF2's change with spin, of -0.36 eV. ", "rev-vdW-DF2": 1.11, "r²SCAN+rVV10": 1.3, "optB88-vdW": 1.1, "RPBE": 1.26}]}]}